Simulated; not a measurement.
{"formula": "Ca2MgZn4Ga3", "space_group": "P-4m2", "property": "electric field gradients and quadrupole couplings", "method": {"name": "r²SCAN", "program": "dft", "known_error": "In our tests on 74 crystals, 83 quadrupole couplings of various elements lay typically 10% from the measured ones, and within 25% four times in five, though small ones can be far off."}, "caution": "Some of these results are doubtful; see the notes after them.", "structure": {"cell": {"a": 4.206, "c": 11.012}, "sites": [["Ca", "2g", 0, 0.5, 0.2618], ["Mg", "1a", 0, 0, 0], ["Zn", "1c", 0.5, 0.5, 0.5], ["Zn", "1d", 0, 0, 0.5], ["Zn", "2g", 0, 0.5, 0.8551], ["Ga", "1b", 0.5, 0.5, 0], ["Ga", "2g", 0, 0.5, 0.6319]], "relaxed_in": "r²SCAN", "starting_structure": "a calculated one from the Alexandria database"}, "values": {"sites": null}, "ground_state": {"method": "r²SCAN", "program": "dft", "energy_above_hull_meV_per_atom": 44, "magnetic_order": "none"}, "notes_on_the_results": {"notes": ["The gradients are for atoms at rest. Vzz is the tensor's principal value of largest size, in 10²¹ V/m², and η its asymmetry. C_Q is the size of eQVzz/h, for ⁶⁹Ga, which has spin 3/2 and Q = +171 mb (Stone, IAEA, INDC(NDS)-0833, 2021). A site's number counts its element's sites in the structure's order. None is given as a value, since a gradient at Ga didn't settle.", "The gradient at Ga1 didn't settle, since its Vzz of about −0.18 changes by 0.08 on a coarser mesh of k-points.", "At Ga2, Vzz = +0.59 at right angles to c and η = 0.85, so ⁶⁹Ga has C_Q = 2.42 MHz and its NQR line at 1.35 MHz. A coarser mesh of k-points changes it by 23%.", "By Löwdin's projections, Ga2's p orbital along the axis of Vzz holds 1.07 electrons, and the two across it 1.07 each on average. These counts move charge from anions to cations, so they compare only between sites with like neighbours, and to about 0.03 electron. In our tests an imbalance of under 0.2 electron followed the gradient poorly.", "Vzz at other sites: Ca +1.24, Mg −0.40, Zn1 −1.78, Zn2 −1.32, Zn3 −2.23 (with η = 1.00, so of unsure sign).", "At another element's site that isn't called unsure, a coarser mesh of k-points may change the gradient by up to a quarter, or by 0.04 × 10²¹ V/m² where it is small."]}, "run_times": {"this_property": ["r²SCAN single point with electric field gradients (10 atoms, 1,960 k-points): 27 s on 16 vCPUs (AMD EPYC).", "r²SCAN single point with electric field gradients (10 atoms, 968 k-points): 49 s on 4 vCPUs (AMD EPYC).", "r²SCAN single point (10 atoms, 432 k-points): 39 s on 4 vCPUs (AMD EPYC).", "Together these used 13 vCPU-minutes."]}}